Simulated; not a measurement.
{"formula": "Ta3SiC", "space_group": "Cmcm", "property": "orbital make-up of the electronic states", "method": {"name": "r²SCAN, with Löwdin's projections of the states", "program": "our DFT code", "known_error": "In our tests on 61 crystals, our DFT code and VASP agreed within 0.05 eV on a centre and 1 point on a share nine times in ten, but another choice of orbitals often changes a share by 10 to 60% of itself, and typically moves a centre by 0.1 eV, or by 0.3 for an early metal's d and 0.7 for a metal's p."}, "notes": ["Our DFT code projects the states on free atoms' orbitals, made orthogonal by Löwdin's method, and our own script averages over energy, so counts and shares are approximate.", "A shell's centre is the mean energy of the middle 80% of its filled states, over all its element's atoms, and its marks are the means around their 10% and 90% points. Its count includes its share of the bonds, so a formally empty shell has one too.", "Energies are from the Fermi level, and states are counted down to −17 eV. A shell may have gaps between its marks, so its centre is a mean and needn't be a level. Weight in a distant band can pull a mark far out, and the centre too.", "Densities of states are of both spins, and are converged to about 5%, except beside narrow peaks and in dips. Those at the Fermi level are averaged over about 0.1 eV, so beside a steep edge they take in its tail.", "The rest of the states lies in shells that aren't named, such as most elements' outer s, or in no orbital, as between the atoms. Most metals' empty p shells aren't projected on, so their neighbours' counts and shares take in part of that weight.", "These states are calculated without spin–orbit coupling, which would split Ta 5d."], "structure": {"cell": {"a": 3.315, "b": 10.414, "c": 8.204}, "sites": [["Ta", "4c", 0, 0.0568, 0.25], ["Ta", "8f", 0, 0.3631, 0.0547], ["Si", "4c", 0, 0.7444, 0.25], ["C", "4a", 0, 0, 0]], "relaxed_in": "r²SCAN", "starting_structure": "a calculated one from the Open Quantum Materials Database"}, "values": {"filled_shells": {"Ta 5d": {"electrons_per_atom": 4.0, "centre_eV": -3.39, "lower_mark_eV": -7.8, "upper_mark_eV": -0.9}, "Si 3p": {"electrons_per_atom": 2.9, "centre_eV": -4.27, "lower_mark_eV": -6.8, "upper_mark_eV": -2.2}, "C 2p": {"electrons_per_atom": 3.3, "centre_eV": -4.94, "lower_mark_eV": -6.8, "upper_mark_eV": -2.9}}, "states_at_the_fermi_level_per_eV_per_atom": 0.4, "mean_states_per_eV_per_atom_in_ranges_from_the_fermi_level": {"−1.5 to 0 eV": 0.32, "−0.3 to 0 eV": 0.38, "0 to 0.3 eV": 0.36, "0 to 1.5 eV": 0.47}, "shares_at_the_fermi_level_percent": {"Ta 5d": 83, "C 2p": 6, "Si 3p": 5, "the rest": 6}, "states_at_the_fermi_level_per_eV_per_atom_of_its_element": {"Ta 5d": 0.56, "Si 3p": 0.1, "C 2p": 0.12}}, "ground_state": {"method": "r²SCAN", "program": "our DFT code", "energy_above_hull_meV_per_atom": 12, "magnetic_order": "none"}, "notes_on_the_results": {"notes": ["Within 1.5 eV of the Fermi level the density of states, per eV and atom and averaged over about 0.1 eV, is highest (0.59) at +1.00 eV. Within 1.5 eV of the Fermi level it is lowest (0.24) at −0.95 eV."]}, "run_times": {"this_property": ["Our DFT code, r²SCAN single point with density of states (10 atoms, 605 k-points, 3,528-point k-mesh for the density of states): 27 s on 16 vCPUs (AMD EPYC)."]}}